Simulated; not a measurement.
{"formula": "TiRhIn5", "space_group": "P4/mmm", "property": "magnetic ground state among collinear orders", "method": {"name": "r²SCAN", "program": "dft", "known_error": "On metals with no moment on V to Ni or in an f shell in our tests, it told rightly whether a magnet has a net moment or is an antiferromagnet in 4 of 7, gave moments to 7 of 18 that have no magnetic order, and made weak magnets' moments several times too large. Its competing phases and elements may have used any of our builds. Put on one zero, their energies agreed within 0.13 meV per atom in nine of ten, but about one magnetic run in fifty ended in another state."}, "notes": ["The moments are spins alone, and a site's is that within a sphere whose radius is about 0.4 of its atom's shortest bond.", "r²SCAN can give a metal moments that are too large, or that the real one lacks, and can choose the wrong order."], "caution": "Some of these results are doubtful; see the notes after them.", "values": {"magnetic_order": "antiferromagnetic", "kind_of_order_is_decided_in_this_method": true, "net_moment_μB_per_formula_unit": 0.0, "site_moments_μB": {"Ti": [0.94, -0.94], "Rh": [0.09, -0.09]}, "list_of_orders": [{"order": "the ground state's order (spins opposed in all of the Ti–Ti pairs at 4.52 Å and none at 7.17 Å)", "energy_meV_per_magnetic_atom": -38}, {"order": "spins opposed in half of the Ti–Ti pairs at 4.52 Å and none at 7.17 Å", "energy_meV_per_magnetic_atom": -23}, {"order": "spins opposed in all of the Ti–Ti pairs at 4.52 Å and all at 7.17 Å", "energy_meV_per_magnetic_atom": -10.4}, {"order": "spins opposed in half of the Ti–Ti pairs at 4.52 Å and all at 7.17 Å", "energy_meV_per_magnetic_atom": -9.5}, {"order": "parallel spins (0.4 μB on Ti)", "energy_meV_per_magnetic_atom": 0}]}, "structure": {"cell": {"a": 4.524, "c": 7.167}, "sites": [["Ti", "1a", 0, 0, 0], ["Rh", "1b", 0, 0, 0.5], ["In", "1c", 0.5, 0.5, 0], ["In", "4i", 0, 0.5, 0.2891]], "relaxed_in": "r²SCAN", "starting_structure": "a calculated one from the Alexandria database"}, "ground_state": {"method": "r²SCAN", "program": "dft", "energy_above_hull_meV_per_atom": 74}, "notes_on_the_results": {"notes": ["By their coarse meshes of k-points, the list's energies can be several meV off.", "Spins are opposed in all of the Ti–Ti pairs at 4.52 Å and in none at 6.40 Å. The spins form alternating (110) layers, 3.2 Å apart.", "This is the lowest state found from eight collinear starts. The list's distances and energies, per Ti, are from rougher runs with fewer k-points, on the structure relaxed from parallel spins. With the full k-points, and relaxed only where that promised a gain, this state lies 32 meV per Ti below parallel spins. Relaxing this order promised next to no gain, so its structure is the one to which the parallel start relaxed. The list leaves out further states, from +0.8 up."]}}